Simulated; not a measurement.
{"formula": "KNa2CoO4", "space_group": "I-42m", "property": "effective masses", "method": {"name": "r²SCAN+U without spin–orbit coupling or phonons, as the bare bands' conductivity masses, averaged over each edge's carriers at 300 K", "program": "The DFT code and BoltzTraP2 26.3.1"}, "notes": ["A carrier's mass is the harmonic mean over directions.", "The distance to the next band is the least at one k-point, among the states within 0.1 eV of the edge.", "The moments are held in their order, which a real crystal may have lost at 300 K. Another order, even of nearly the same energy, can halve or double a heavy mass.", "Values are capped at 50 mₑ. A heavier mass is only rough, and the interpolation's noise can make it far too light.", "The magnetic cell is 4 times as large as the crystal's primitive cell. That folds the bands, so the next band can be the same one, brought from another wavevector.", "These masses can depend strongly on the U, and with the same U two codes differed by a quarter in one of our tests. Real carriers in such a crystal may hop as small polarons, which are left out.", "The remaining notes are on the crystal's structure and ground state.", "In our tests on oxides, the gap in r²SCAN with a U missed measured ones by 0.5 eV on average, and was about as often too wide as too narrow.", "r²SCAN+U can choose the wrong magnetic order, or give one to a crystal that really has none."], "caution": "Some of these results are doubtful; see the notes after them.", "structure": {"cell": {"a": 5.805, "c": 6.905}, "sites": [["K", "2a", 0, 0, 0], ["Na", "4d", 0, 0.5, 0.25], ["Co", "2b", 0, 0, 0.5], ["O", "8i", 0.186, 0.186, 0.3818]], "relaxed_in": "r²SCAN+U (U = 2.3 eV on Co)", "starting_structure": "a calculated one from the Alexandria database"}, "values": {"electron_mass_mₑ": 26, "electron_masses_by_direction_mₑ": {"in the ab plane": 30, "along c": 20}, "electron_density_of_states_mass_mₑ": 13, "effective_density_of_conduction_states_at_300_K_per_cm3": 1.1e+21, "distance_to_the_next_conduction_band_of_its_spin_eV": 0.0, "hole_mass_mₑ": 13, "hole_masses_by_direction_mₑ": {"in the ab plane": 9.0, "along c": "over 50"}, "hole_density_of_states_mass_mₑ": 21, "effective_density_of_valence_states_at_300_K_per_cm3": 2.3e+21, "distance_to_the_next_valence_band_of_its_spin_eV": 0.0}, "ground_state": {"method": "r²SCAN+U", "program": "dft", "energy_above_hull_meV_per_atom": 90, "magnetic_order": "antiferromagnetic"}, "notes_on_the_results": {"notes": ["Holes: 8.97 mₑ in the ab plane and 230 along c, with a harmonic mean of 13.2. Their density-of-states mass, with all bands and valleys, is 20.6 mₑ. Two bands of one spin meet at the edge, to within 5 meV.", "The gap of these bands, 1.15 eV, is well under HSE06's, 2.33, but HSE06 can overstate the gaps of such compounds, so either may be the nearer."], "on_the_method": {"known_error": "We have no test on magnets or on bands as narrow as its electrons' and holes', whose masses depend strongly on the functional and the U, and whose real carriers often hop as small polarons."}}, "run_times": {"this_property": ["r²SCAN+U single point with band energies, 6 runs (32 atoms, 5×5×5 k-mesh, spin-polarised): from 12 s (bands at 6 k-points) to 5.3 min (bands at 320 k-points) on 16 vCPUs, summing to 12 min.", "BoltzTraP2, band interpolation and Boltzmann transport (32 atoms, 26 bands, 107 irreducible k-points): 5 s on 4 vCPUs (AMD EPYC).", "Together these used 3.3 vCPU-hours."]}}